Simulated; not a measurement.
{"formula": "CuWO4", "space_group": "P-1", "property": "relaxed structure and ground state", "method": {"name": "r²SCAN0", "program": "dft", "in_general": "The crystal is relaxed with density functional theory in a plane-wave PAW code, using r²SCAN0, a hybrid of r²SCAN with a quarter of exact exchange, with spin. DFT starts from a learned potential's guess (PET-MAD or PET-OMat) where that lies near the starting structure, and from the starting structure too where the guess goes far. A few collinear magnetic orders are tried wherever a moment survives, and the relaxation keeps the starting symmetry unless such an order lowers it. All this is at 0 K, for perfectly ordered crystals, without zero-point energy, spin–orbit coupling, a Hubbard U or long-range dispersion forces. Here r²SCAN relaxes each crystal first and searches its magnetic orders. r²SCAN0 then relaxes it again on a coarser k-mesh, and its energy is corrected to the usual mesh by the change that r²SCAN shows between the two. In HSE06, where we tested it, that leaves an error of about 2 meV per atom in an insulator, and up to 20 in a metal. Where both functionals give a crystal no moments and a gap of over 0.15 eV, and r²SCAN shows that the coarser mesh displaces its structure, that is corrected in the same way."}, "values": {"volume_Å3_per_atom": 10.96, "density_g_per_cm3": 7.87, "formation_energy_eV_per_atom": -1.833, "band_gap_eV": 4.9, "least_direct_gap_eV": 5.01, "magnetic_order": "antiferromagnetic", "net_spin_moment_μB_per_formula_unit": 0.0, "largest_atomic_spin_moment_μB": 0.81}, "structure": {"cell": {"a": 4.705, "b": 4.847, "c": 5.825, "alpha": 88.27, "beta": 82.41, "gamma": 87.27}, "sites": [["Cu", "2i", 0.0047, 0.2454, 0.3412], ["W", "2i", 0.4786, 0.2552, 0.8264], ["O", "2i", 0.235, 0.9016, 0.3793], ["O", "2i", 0.2509, 0.427, 0.6487], ["O", "2i", 0.2853, 0.9487, 0.9088], ["O", "2i", 0.2867, 0.4297, 0.1195]], "relaxed_in": "r²SCAN0", "starting_structure": "a measured one from the Crystallography Open Database", "before_relaxation": {"space_group": "P-1", "cell": {"a": 4.71, "b": 4.885, "c": 5.845, "alpha": 88.35, "beta": 82.8, "gamma": 87.49}, "sites": [["Cu", "2i", 0.0065, 0.2445, 0.3392], ["W", "2i", 0.4775, 0.2553, 0.8271], ["O", "2i", 0.2365, 0.9015, 0.3802], ["O", "2i", 0.2527, 0.4255, 0.6433], ["O", "2i", 0.2825, 0.9465, 0.909], ["O", "2i", 0.2845, 0.4271, 0.1222]]}}, "measured": ["Measured at an unlisted temperature: a = 4.710 Å, b = 4.885 Å, c = 5.845 Å, α = 88.35°, β = 82.80° and γ = 87.49° (Schofield et al., Acta Crystallographica B, 1997; COD 2101692). The relaxed volume is 1.3% smaller. In the measured cell, the relaxed fractional coordinates put every atom within 0.04 Å of its measured place."], "notes_on_the_results": {"notes": ["Relaxed CuWO₄: space group P-1, 12 atoms in the primitive cell, 10.96 Å³ per atom, 7.87 g/cm³", "Neighbours: Cu has 6 O (4 at 1.94 to 1.99 and 2 at 2.37 to 2.46 Å) [CuO₆ octahedron, uneven bonds, angles 80 to 101°]. W has 6 O at 1.75 to 2.20 Å [WO₆ octahedron, uneven bonds, angles 74 to 104°]. O1 has 1 W at 1.83 Å and 2 Cu at 1.97 and 1.99 Å. O2 has 1 W at 1.75 Å and 2 Cu at 1.94 and 2.46 Å. O3 has 2 W at 1.80 and 2.20 Å and 1 Cu at 2.37 Å. O4 has 1 Cu at 1.95 Å and 2 W at 1.98 and 2.01 Å. The shortest Cu–Cu distance is 2.97 Å, W–W 3.16 Å and Cu–W 3.42 Å.", "Formation energy: −1.833 eV per atom, from fcc Cu (space group Fm-3m), bcc W (space group Im-3m) and O₂ molecules.", "Magnetism: antiferromagnetic, with no net moment. Spins are parallel out to 4.62 Å, and opposed in 2/3 of the Cu–Cu pairs at 4.70 Å and in none at 4.85 Å. The spins form alternating (100) layers, 4.7 Å apart. The moments within atomic spheres, whose radii are about 0.4 of each atom's shortest bond and so grow with it, are Cu ±0.81, O1 ±0.08, O4 ±0.03 μB. r²SCAN searched the magnetic orders from 17 collinear starts, and its best with opposed spins was then relaxed in r²SCAN0, as were parallel spins. In r²SCAN0 it lies 4.1 meV per Cu below them. In r²SCAN itself, the best order with opposed spins lies 15.1 meV per Cu below parallel spins.", "r²SCAN had relaxed the crystal to 11.13 Å³ per atom.", "Band gap (r²SCAN0): 4.90 eV, indirect. The least direct gap is 5.01 eV. That is in the zone of the magnetic cell, which is twice as large as the crystal's primitive cell and folds its bands. On this structure r²SCAN's gap is 1.21 eV, and its least direct gap is 1.23 eV."]}, "run_times": {"this_calculation": ["r²SCAN single point, 6 runs (12 atoms): from 7 s (48 k-points, spin-polarised) to 33 s (96 k-points, spin-polarised, light settings) on 4 vCPUs, summing to 98 s.", "r²SCAN single point, 23 runs (spin-polarised): from 6 s (24 atoms, 48 k-points, light settings) to 22 s (24 atoms, 160 k-points) on 16 vCPUs, summing to 4.3 min.", "r²SCAN relaxation, 3 runs (spin-polarised): from 12 s (24 atoms, 36 k-points, 6 steps) to 40 s (24 atoms, 160 k-points, 6 steps) on 16 vCPUs (AMD EPYC), summing to 69 s.", "r²SCAN0 single point, 2 runs (spin-polarised): 36 s (24 atoms, 24 k-points) and 37 s (12 atoms, 48 k-points) on 16 vCPUs.", "PBEsol+U single point, 4 runs (spin-polarised): from 5 s (12 atoms, 3×3×3 k-mesh) to 7 s (24 atoms, 12 k-points) on 4 vCPUs (AMD EPYC), summing to 23 s.", "PBEsol+U search for the lowest filling of the orbitals, 2 runs (spin-polarised, light settings): 6 s (24 atoms, 12 k-points) and 10 s (12 atoms, 3×3×3 k-mesh) on 4 vCPUs (AMD EPYC).", "r²SCAN0 single point, 2 runs (spin-polarised): 2.2 min (12 atoms, 48 k-points) and 3.9 min (24 atoms, 24 k-points) on 16 vCPUs (AMD EPYC).", "r²SCAN0 relaxation, 2 runs (spin-polarised): 1.7 min (12 atoms, 48 k-points, 7 steps) and 4.0 min (24 atoms, 24 k-points, 8 steps) on 16 vCPUs.", "r²SCAN single point with band energies, 2 runs (24 atoms, 150 k-points, spin-polarised): 20 s (bands at 45 k-points) and 40 s (bands at 156 k-points) on 16 vCPUs.", "r²SCAN0 single point with band energies (24 atoms, 32 k-points, bands at 2 k-points, spin-polarised): 83 s on 16 vCPUs (Intel Xeon).", "Together these used 5.7 vCPU-hours."]}}